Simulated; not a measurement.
{"formula": "Cr3CoP4", "space_group": "Pm", "property": "Bader charges", "method": {"name": "r²SCAN, with Bader's analysis of the density", "program": "our DFT code", "known_error": "In our tests on over 100 crystals, our DFT code's and VASP's mean charges of an element differed by 0.01 e in the median, and by about 0.3 e at most, in perchlorates, where our DFT code's match a calculation with all the electrons."}, "notes": ["Sites are numbered by element in the order of the structure's list, and are given only where an element's atoms differ by 0.05 e or more.", "A Bader charge is not an oxidation state: in a salt it's usually smaller, and in an alloy it also counts how the atoms share the space.", "Our own script averages the atoms' charges, and gives any maximum of the density on a bond between two like atoms of a non-metal or metalloid to those atoms.", "Electrons between the atoms, as in an electride, count as an atom's unless the density has a maximum there.", "The remaining notes are on the crystal's structure and ground state.", "r²SCAN puts the magnetic metals Cr, Fe and Co too low in energy beside many of their compounds, so one that has been made can seem unstable, most of all where that element is among its competing phases.", "r²SCAN can give a metal moments that are too large, or that the real one lacks, and can choose the wrong order."], "caution": "The crystal's structure or ground state is in some doubt; see the notes after the results.", "values": {"mean_charges_e": {"Cr": 0.98, "Co": 0.29, "P": -0.81}, "charges_of_unlike_sites_e": {"P1": -0.75, "P2": -0.76, "P3": -0.88, "P4": -0.85}, "mean_basin_volumes_Å3": {"Cr": 9.6, "Co": 10.2, "P": 16.5}}, "structure": {"cell": {"a": 5.224, "b": 3.419, "c": 5.882, "beta": 90.32}, "sites": [["Cr", "1a", 0, 0, 0], ["Cr", "1a", 0.4988, 0, 0.9168], ["Cr", "1b", 0.0169, 0.5, 0.4073], ["Co", "1b", 0.5148, 0.5, 0.4956], ["P", "1a", 0.3215, 0, 0.2916], ["P", "1a", 0.7976, 0, 0.6227], ["P", "1b", 0.2005, 0.5, 0.7791], ["P", "1b", 0.6999, 0.5, 0.1328]], "relaxed_in": "r²SCAN", "starting_structure": "a calculated one from the Open Quantum Materials Database"}, "ground_state": {"method": "r²SCAN", "program": "our DFT code", "energy_above_hull_meV_per_atom": 54, "magnetic_order": "ferrimagnetic", "kind_of_order_is_decided_in_this_method": false}, "notes_on_the_results": {"notes": ["The remaining notes are on the crystal's structure and ground state.", "The magnetic order is undecided, since the lowest states are too close to rank with confidence."]}, "run_times": {"this_property": ["Our DFT code, r²SCAN single point with Bader charges (8 atoms, 840 k-points, spin-polarised): 71 s on 16 vCPUs (Intel Xeon)."]}}